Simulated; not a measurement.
{"formula": "Cr3Rh7", "space_group": "C2/m", "property": "magnetic ground state among collinear orders", "method": {"name": "r²SCAN", "program": "dft", "known_error": "On metals of V to Ni other than oxides and halides in our tests, it told rightly whether a magnet has a net moment or is an antiferromagnet in 82 of 96, made strong magnets' net moments 14% too large on average, and gave moments to 13 of 22 that have no magnetic order. Its competing phases and elements may have used any of our builds. Put on one zero, their energies agreed within 0.13 meV per atom in nine of ten, but about one magnetic run in fifty ended in another state."}, "notes": ["The moments are spins alone, and a site's is that within a sphere whose radius is about 0.4 of its atom's shortest bond.", "A label such as Cr1 counts that element's sites, in the structure's order.", "r²SCAN puts the magnetic metals Cr, Fe and Co too low in energy beside many of their compounds, so one that has been made can seem unstable, most of all where that element is among its competing phases.", "Plain r²SCAN's moments in the antiferromagnetic metals that we tested were about right where the measured ones are large, but 1 to 2 μB too high where those are about 2 μB or less. Plain r²SCAN also gives moments, small or large, to many metals that have no magnetic order."], "caution": "Some of these results are doubtful; see the notes after them.", "structure": {"cell": {"a": 13.682, "b": 3.795, "c": 5.342, "beta": 101.89}, "sites": [["Cr", "2a", 0, 0, 0], ["Cr", "4i", 0.1964, 0, 0.6047], ["Rh", "2c", 0, 0, 0.5], ["Rh", "4i", 0.2021, 0, 0.1069], ["Rh", "4i", 0.3976, 0, 0.6958], ["Rh", "4i", 0.4012, 0, 0.1977]], "relaxed_in": "r²SCAN", "starting_structure": "a calculated one from the Alexandria database"}, "values": {"magnetic_order": "antiferromagnetic", "kind_of_order_is_decided_in_this_method": true, "net_moment_μB_per_formula_unit": 0.0, "site_moments_μB": {"Cr1": [2.77, -2.77], "Cr2": [2.74, -2.74], "Rh1": [0.34, -0.34], "Rh2": [0.06, -0.06], "Rh3": [0.26, -0.26], "Rh4": [0.36, -0.36]}, "list_of_orders": [{"order": "the ground state's order (spins opposed in all of the Cr2–Cr2 pairs at 2.83 Å, none of the Cr1–Cr2 pairs at 3.73 Å and all of the Cr2–Cr2 pairs at 4.54 Å)", "energy_meV_per_magnetic_atom": -73}, {"order": "spins opposed in half of the Cr2–Cr2 pairs at 2.83 Å, all of the Cr1–Cr2 pairs at 3.73 Å and half of the Cr2–Cr2 pairs at 4.54 Å", "energy_meV_per_magnetic_atom": -41}, {"order": "parallel spins", "energy_meV_per_magnetic_atom": 0}]}, "ground_state": {"method": "r²SCAN", "program": "dft", "energy_above_hull_meV_per_atom": 11}, "notes_on_the_results": {"notes": ["By their coarse meshes of k-points, the list's energies can be several meV off.", "Spins are opposed in all of the Cr2–Cr2 pairs at 2.77 Å and in none of the Cr1–Cr2 pairs at 3.75 Å. The spins form alternating (010) layers, 1.9 Å apart.", "This is the lowest state found from 15 collinear starts. The list's distances and energies, per Cr, are from rougher runs with fewer k-points, on the structure relaxed from parallel spins. With the two compared states relaxed and with the full k-points, this state lies 77 meV per Cr below parallel spins. The list leaves out further states, from +12.9 up."]}}